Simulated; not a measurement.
{"material": "amorphous Sb₂₄Te₇₆", "family": "selector and phase-change alloys", "design": {"base": "Te", "second": "Sb", "second_percent": 24, "third": null, "third_percent": 0, "fourth": null, "fourth_percent": 0}, "nominal_atomic_percent": {"Sb": 24.0, "Te": 76.0}, "method": "One cell of this glass, which learned potentials quenched from the melt and DFT then relaxed. One cell's values scatter about the glass's. The melts were cooled under a load, which was chosen to bring six trial glasses near their measured densities. So fast a quench leaves more disorder than a real glass has, and the composition may really crystallise or unmix. VASP then calculated the cells in r²SCAN+rVV10 at one k-point, without spin. A cell counts as relaxed if no force is over 0.15 eV/Å. A learned potential proposes how the ions follow a strain or a field, and directions in which it slides are pinned. That can leave one cell's modulus a fifth too high. The moduli are Voigt's averages, an upper bound. Neighbours are counted within 0.4 Å of the sum of their covalent radii but not across four-membered rings, and their means are over the atoms. The mean bond length averages each kind of bond's median. The formation energy is from the elements' crystals and molecules, whose runs had their own cutoff and k-meshes, with no correction. The electrons' responses are plain r²SCAN's. The spectrum is of independent electrons on a finer mesh, with the empty bands raised by HSE06's shift. Tauc's line is fitted where α is 100,000 to 400,000 per cm. The index is at 1550 nm, from that spectrum alone. The index leaves out the defects' absorption, below the Tauc gap or under 0.25 eV in r²SCAN. A nearly gapless cell's index can be a fifth from the others'.", "check_against_measurements": {"summary": "Against measurements on chalcogenide films and glasses, this method's mean error, and its root-mean-square error in a change, were: density 3% low and 4% (32 cases, and 1 with no value); Young's modulus 14% low and 20% (32 cases); index 7% high and 11% (18 cases); dielectric constant κ 4% high and 24% (8 cases, and 2 with no value); Tauc gap 22% low and 29% (27 cases). Over amorphous materials of all sorts, they were 1% high and 2% for 50 bond lengths, and 1% high and 13% for 53 coordination numbers. Between like materials the Tauc gap did no better than predicting no change. There were too few cases to judge dielectric constant κ. No formation energy or thermal conductivity was compared.", "properties": {"density": {"bar": "met", "least_change_taken_as_resolved": "10%"}, "Young's modulus": {"bar": "missed, with an error in a change of 20%, against a bar of 13% and 44% for predicting no change", "least_change_taken_as_resolved": "22%"}, "refractive index": {"bar": "missed, with an error in a change of 11%, against a bar of 3.5% and 22% for predicting no change", "least_change_taken_as_resolved": "13%"}, "mean bond length": {"bar": "missed, with an error in a change of 2.7% among films, against a bar of 2% and 22% for predicting no change", "least_change_taken_as_resolved": "4%"}, "mean coordination number": {"bar": "missed, with an error in a change of 13% (15% among films), against a bar of 10% and 69% for predicting no change", "least_change_taken_as_resolved": "17%"}}, "failed": {"Tauc gap, between like materials": "an error in a change of 29%, against a bar of 9% and 24% for predicting no change"}}, "atoms_in_the_cell": {"Sb": 24, "Te": 76}, "density_g_per_cm3": 5.946, "youngs_modulus_gpa": 20.839, "mean_coordination": 2.66, "mean_bond_length_angstrom": 2.919, "formation_energy_ev_per_atom": 0.054, "bulk_modulus_gpa": 16.59, "shear_modulus_gpa": 8.073, "failures": [], "structure_from_the_learned_potential": {"cubic_cell_side_angstrom": 15.029, "positions_angstrom": {"Sb": [[10.763, 0.663, 7.368], [11.8, 1.181, 11.472], [1.563, 1.216, 8.212], [2.877, 1.257, 11.983], [0.365, 7.529, 4.318], [7.424, 14.209, 10.383], [12.872, 3.988, 0.357], [7.048, 10.832, 12.963], [7.126, 8.977, 2.326], [1.417, 2.477, 1.193], [14.473, 3.661, 4.84], [1.8, 5.807, 13.523], [3.609, 13.443, 11.957], [1.051, 9.345, 12.008], [11.671, 4.442, 8.856], [6.682, 4.803, 3.02], [4.596, 4.678, 9.006], [9.18, 6.509, 14.766], [6.645, 0.422, 5.387], [5.646, 7.347, 6.311], [4.689, 13.54, 2.499], [11.113, 0.618, 0.331], [6.084, 7.902, 10.234], [13.153, 12.291, 13.985]], "Te": [[11.126, 12.85, 1.051], [6.605, 9.825, 7.614], [14.611, 14.972, 1.581], [1.913, 10.659, 9.558], [7.382, 5.886, 8.375], [4.982, 1.841, 14.388], [13.668, 0.277, 13.514], [10.204, 3.063, 5.347], [10.494, 5.013, 2.075], [12.404, 13.187, 4.334], [4.52, 0.494, 8.141], [7.474, 4.468, 11.736], [8.228, 8.259, 12.236], [4.995, 5.714, 11.932], [8.764, 1.762, 1.782], [4.47, 9.305, 3.86], [9.342, 0.062, 12.923], [8.713, 11.603, 10.504], [9.014, 9.594, 6.24], [1.158, 5.435, 6.306], [12.377, 10.514, 5.226], [14.215, 14.01, 6.243], [1.01, 11.165, 2.606], [12.792, 6.776, 5.428], [0.817, 11.712, 14.88], [7.269, 12.873, 1.472], [1.774, 2.009, 4.339], [1.305, 14.219, 3.828], [4.593, 10.132, 11.7], [12.592, 1.266, 2.925], [9.678, 9.12, 0.664], [3.104, 7.515, 2.145], [2.498, 15.022, 14.664], [0.909, 6.717, 10.925], [11.93, 9.64, 13.259], [5.405, 12.38, 5.074], [13.671, 10.627, 11.266], [4.099, 5.298, 4.237], [9.677, 2.3, 9.364], [1.982, 3.613, 9.703], [11.354, 7.58, 3.01], [0.777, 14.838, 10.52], [12.743, 6.384, 13.867], [12.611, 13.618, 8.668], [1.536, 9.802, 5.665], [10.9, 3.372, 13.048], [10.552, 6.141, 10.822], [7.213, 3.157, 6.04], [3.517, 7.34, 8.309], [9.076, 0.044, 3.984], [8.041, 6.927, 4.302], [4.97, 12.905, 9.434], [13.802, 3.166, 10.504], [2.933, 13.166, 6.209], [5.415, 10.746, 0.477], [8.275, 11.314, 3.832], [5.751, 1.993, 10.167], [3.59, 8.576, 14.516], [13.682, 2.191, 7.837], [7.537, 3.032, 14.164], [14.827, 10.351, 7.776], [5.069, 1.199, 3.08], [13.664, 9.488, 2.539], [10.076, 12.373, 12.967], [11.019, 11.455, 7.671], [14.987, 4.952, 2.28], [10.127, 5.576, 6.58], [13.738, 6.776, 8.32], [3.799, 4.071, 0.67], [6.14, 13.931, 13.096], [8.454, 13.967, 7.368], [11.428, 8.172, 9.137], [0.284, 3.354, 13.567], [4.347, 3.306, 6.408], [0.006, 7.674, 14.792], [6.444, 6.478, 0.612]]}}, "structure_relaxed_by_dft": {"cubic_cell_side_angstrom": 15.218, "positions_angstrom": {"Sb": [[10.731, 0.725, 7.507], [11.89, 1.156, 11.643], [1.457, 1.072, 8.356], [2.723, 1.07, 12.204], [0.284, 7.625, 4.471], [7.552, 14.376, 10.431], [13.147, 4.176, 0.657], [7.548, 11.118, 13.112], [7.179, 9.231, 2.483], [1.646, 2.196, 1.187], [14.549, 3.703, 5.067], [2.131, 5.168, 13.474], [3.743, 13.529, 12.0], [0.868, 9.261, 12.118], [11.843, 4.475, 9.114], [6.696, 5.05, 2.719], [4.593, 4.657, 9.172], [9.055, 6.954, 14.75], [6.626, 0.54, 5.38], [5.683, 7.333, 6.125], [4.284, 13.836, 2.687], [11.115, 0.735, 0.243], [6.32, 7.958, 9.97], [13.851, 12.344, 14.398]], "Te": [[10.721, 13.209, 0.986], [6.708, 9.755, 7.374], [14.817, 15.217, 1.596], [1.993, 10.688, 9.861], [7.361, 5.628, 8.342], [5.248, 1.817, 14.31], [13.748, 0.101, 13.629], [10.158, 3.202, 5.529], [10.829, 5.246, 2.199], [12.333, 13.235, 4.533], [4.487, 0.731, 8.003], [7.62, 4.348, 11.588], [8.648, 8.487, 12.339], [5.298, 6.001, 11.998], [8.868, 1.997, 1.712], [4.593, 9.394, 4.138], [9.462, 0.066, 12.966], [8.764, 11.759, 10.528], [9.213, 9.703, 6.118], [1.161, 5.446, 6.378], [12.517, 10.59, 5.387], [14.035, 14.216, 6.466], [1.158, 11.253, 2.437], [12.918, 6.891, 5.519], [1.334, 11.435, 14.862], [6.938, 13.116, 1.689], [1.573, 1.876, 4.912], [1.089, 14.428, 4.056], [5.044, 10.329, 11.559], [12.679, 1.29, 2.793], [9.85, 9.313, 0.871], [3.139, 7.617, 2.539], [2.675, 15.109, 14.871], [0.63, 6.693, 10.777], [12.059, 9.935, 13.84], [5.027, 12.838, 5.301], [13.585, 11.249, 11.776], [4.004, 5.336, 3.891], [9.805, 2.416, 9.618], [1.918, 3.55, 9.854], [11.489, 7.794, 3.135], [0.725, 14.8, 10.731], [13.517, 6.448, 14.164], [12.528, 13.783, 8.84], [1.463, 9.978, 5.89], [11.362, 3.465, 13.251], [10.931, 6.164, 11.278], [7.113, 3.369, 5.845], [3.786, 7.556, 8.534], [9.164, 0.38, 3.944], [8.107, 6.873, 4.309], [5.031, 13.325, 9.428], [14.086, 3.083, 10.657], [2.568, 13.308, 6.529], [5.624, 10.89, 0.558], [8.203, 11.6, 3.972], [5.93, 2.114, 10.051], [3.639, 8.61, 13.193], [13.794, 2.193, 8.014], [7.727, 3.167, 14.093], [15.086, 10.544, 8.079], [4.903, 1.291, 3.097], [14.033, 9.614, 2.545], [10.393, 12.545, 13.444], [11.027, 11.377, 7.804], [0.119, 4.876, 2.522], [10.124, 5.639, 6.956], [14.03, 6.945, 8.627], [3.91, 4.085, 0.287], [6.243, 14.106, 13.216], [8.435, 14.244, 7.452], [11.844, 8.355, 9.708], [0.312, 2.996, 13.951], [4.311, 3.372, 6.52], [0.809, 7.196, 15.055], [6.349, 6.969, 0.479]]}}, "run_times": ["melt and quench on a learned NEP in LAMMPS, and an anneal on PET-MAD-S 1.6, 6 runs (100 atoms): 1,044 to 1,622 s each on 4 vCPUs (AMD EPYC).", "r²SCAN+rVV10 relaxation in VASP, 5 runs (100 atoms): 1,439 to 3,147 s each on 16 vCPUs (AMD EPYC, Intel Xeon).", "a step, with no result, 3 runs: 70 to 155 s each on 16 vCPUs (AMD EPYC, Intel Xeon).", "r²SCAN+rVV10 elastic constants in VASP, 5 runs (100 atoms): 1,334 to 3,059 s each on 16 vCPUs (AMD EPYC, Intel Xeon).", "HSE06 levels in VASP, 3 runs (100 atoms): 219 to 237 s each on 16 vCPUs (AMD EPYC).", "r²SCAN optical spectrum in VASP, 3 runs (100 atoms): 652 to 709 s each on 16 vCPUs (AMD EPYC)."]}